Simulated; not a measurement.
{"formula": "Ag2HgGeSeS3", "space_group": "Cm", "property": "elastic stiffness", "method": {"name": "r²SCAN, from the stresses under strains of about 1% with the atoms relaxed, at 0 K", "program": "dft", "known_error": "In our tests of r²SCAN on semiconductors and insulators without moments, the bulk modulus was typically 6% from the measured one (167 crystals), and the shear modulus 4%, mostly too high (57)."}, "notes": ["The constants are the independent ones, in Voigt's notation, with x along a and y in the plane of a and b.", "The first three moduli are a polycrystal's, as Hill's means of Reuss's and Voigt's bounds, and they give the sound speeds and the Debye temperature. The hydrostatic bulk modulus is a single crystal's, in the limit of zero pressure. The minimum conductivity is Cahill's estimate of what vibrations alone would carry in the same solid fully disordered, at high temperature, and isn't the crystal's.", "An elastically stable crystal can still have unstable vibrations.", "The values leave out spin–orbit coupling.", "The remaining notes are on the crystal's structure and ground state.", "The ground state's two gaps alone don't show whether spin–orbit coupling has inverted the bands.", "r²SCAN puts Cu's and Ag's filled d levels too high, so such a compound's gap is typically 0.6 to 1.1 eV too narrow, and can close."], "structure": {"cell": {"a": 8.126, "b": 7.98, "c": 7.122, "beta": 124.19}, "sites": [["Ag", "4b", 0, 0.2254, 0], ["Hg", "2a", 0.4699, 0, 0.4894], ["Ge", "2a", 0.9721, 0, 0.4809], ["Se", "2a", 0.3249, 0, 0.7403], ["S", "2a", 0.858, 0, 0.7019], ["S", "4b", 0.3693, 0.2762, 0.2513]], "relaxed_in": "r²SCAN", "starting_structure": "a calculated one from the Open Quantum Materials Database"}, "values": {"bulk_modulus_GPa": 52.7, "shear_modulus_GPa": 15.4, "young_modulus_GPa": 42.0, "poisson_ratio": 0.37, "elastically_stable": true, "elastic_constants_GPa": {"C11": 89.4, "C12": 33.1, "C13": 50.3, "C22": 70.4, "C23": 42.5, "C33": 67.5, "C44": 21.8, "C55": 18.0, "C66": 9.0, "C15": 0.6, "C25": 2.2, "C35": 1.5, "C46": 0.4}, "density_g_per_cm3": 5.77, "hydrostatic_bulk_modulus_GPa": 52.2, "bulk_modulus_bounds_GPa": [52.2, 53.2], "shear_modulus_bounds_GPa": [14.2, 16.5], "universal_anisotropy_index": 0.84, "bulk_over_shear_modulus": 3.43, "young_moduli_along_x_y_z_GPa": [51.9, 43.5, 29.4], "linear_compressibilities_along_x_y_z_per_TPa": [4.66, 8.38, 6.1], "longitudinal_sound_speed_km_per_s": 3.56, "transverse_sound_speed_km_per_s": 1.63, "mean_sound_speed_km_per_s": 1.84, "debye_temperature_K": 190, "minimum_lattice_thermal_conductivity_W_per_m_K": 0.46}, "ground_state": {"method": "r²SCAN", "program": "dft", "energy_above_hull_meV_per_atom": 13, "magnetic_order": "none"}, "run_times": {"this_property": ["r²SCAN relaxation in a fixed cell for the elastic constants, 9 runs (8 atoms, 12×12×12 k-mesh): from 2.5 min (5 steps) to 9.5 min (7 steps) on 16 vCPUs, summing to 49 min.", "r²SCAN single point for the elastic constants (8 atoms, 12×12×12 k-mesh): 25 s on 16 vCPUs (AMD EPYC).", "Together these used 13 vCPU-hours."]}}